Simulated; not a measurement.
{"formula": "Pd3P2S8", "space_group": "P-3m1", "property": "point defect", "of": {"defect": "N on S's site", "site": ["S", "6i", 0.1794, 0.8206, 0.1872]}, "method": {"name": "r²SCAN+rVV10 supercell at one k-point, searched from several starting structures in PBEsol, corrected for its size, and set against HSE06's band edges", "program": "VASP 6.6.1, with our DFT code for the band edges and the permittivity, and pydefect 0.10.1 for the correction", "known_error": "Twenty-four acceptors' levels were 0.26 eV from measured ones on average, and mostly too deep; formation energies were 0.5 eV off for Schottky and Frenkel pairs, nearly all in halides, and a like calculation of neutral oxygen vacancies was 0.8 eV off."}, "notes": ["N₂ is taken as no richer than at 1000 K and 1 bar, and all else is at 0 K.", "The remaining notes are on the crystal's structure and ground state.", "The gap in r²SCAN+rVV10 is typically 20 to 30% too narrow, by our tests."], "caution": "Some of these results are doubtful; see the notes after them.", "values": {"host_band_gap_eV": 2.6, "stable_charges": [1, 0, -1], "transition_levels": [{"charges": "+1/0", "above_valence_band_eV": 0.28, "below_conduction_band_eV": 2.31}, {"charges": "0/-1", "above_valence_band_eV": 1.17, "below_conduction_band_eV": 1.43}], "formation_energy_with_fermi_level_at_valence_band_top_eV": {"+1": 2.75, "0": 3.04, "-1": 4.2}, "formation_energy_with_fermi_level_in_mid_gap_eV": 2.9, "growth_for_these_energies": {"favours_the_defect": "most", "chemical_potentials_from_elements_at_0_K_eV": {"N": -1.03, "S": -0.18}, "in_equilibrium_with": ["N₂ gas at 1000 K and 1 bar", "solid PdPS from the Materials Project", "solid PdS from the Materials Project"]}, "unpaired_electrons": {"+1": 0, "0": 1, "-1": 0}, "capture_of_a_carrier": {"charge_before": 0, "captures": "electron", "zero_phonon_line_eV": 1.43, "relaxation_energy_eV": 0.29, "mean_phonon_energy_meV": 49, "huang_rhys_factor": 5.9, "classical_barrier_to_nonradiative_capture_eV": 1.13, "emission_peak_if_radiative_eV": 1.14, "emission_width_at_300_K_eV": 0.33}}, "structure": {"cell": {"a": 6.882, "c": 7.242}, "sites": [["Pd", "3e", 0.5, 0, 0], ["P", "2d", "1/3", "2/3", 0.3333], ["S", "2d", "1/3", "2/3", 0.5972], ["S", "6i", 0.1794, 0.8206, 0.1872]], "relaxed_in": "r²SCAN+rVV10", "starting_structure": "a measured one from the Crystallography Open Database"}, "ground_state": {"method": "r²SCAN+rVV10", "program": "our DFT code", "energy_above_hull_meV_per_atom": 0, "magnetic_order": "none"}, "notes_on_the_results": {"notes": ["Charges from +1 to −1 were calculated, in a supercell of 52 atoms whose images lie 10.0 Å apart. There, at one mean-value k-point, away from Γ, VASP relaxed eight defect structures with PBEsol, and then, with r²SCAN+rVV10, the best at each charge that the defect held. A relaxation stops, often at its first step in the second functional, once it is predicted to gain under 4 meV more in the first or 8 meV in the second, and that gain is counted. One that runs out of steps may have up to 50 meV left. The size correction (after Kumagai and Oba) uses a static permittivity of 6.9 to 8.1 by axis. Of two sites it is on the one that is lowest at a charge of −1, by 0.52 eV in PBEsol. Its other charges were started only there, and on another site its levels may differ.", "Aligned by the mean electrostatic potential, HSE06's valence-band top lies 0.57 eV below r²SCAN+rVV10's, and its conduction-band bottom 0.36 eV above r²SCAN+rVV10's, whose gap is 1.67 eV with the supercell's settings. Unless it is said below, a deep level stays put while those edges move, so its depth changes by that edge's shift.", "At a charge of −1, it has 1 P at 1.63 Å and 2 Pd at 2.09 Å, where S had 1 P at 2.12 Å and 2 Pd at 2.35 Å, and lies 0.4 Å off the site. At a charge of 0, with one unpaired electron and 43% of the atoms' spin on one N, it has 1 P at 1.66 Å and 2 Pd at 2.03 Å, where S had 1 P at 2.12 Å and 2 Pd at 2.35 Å, and lies 0.6 Å off the site. At a charge of +1, it has 1 P at 1.68 Å and 2 Pd at 1.99 Å, where S had 1 P at 2.12 Å and 2 Pd at 2.35 Å, and lies 0.7 Å off the site.", "At a charge of 0 the defect can capture an electron from the conduction-band bottom, which frees 1.43 eV. The atoms then move, by 1.9 amu^½ Å in mass-weighted distance, and give 0.29 eV to phonons, so the emission peaks at 1.14 eV. Of that relaxation, 0.02 eV is the correction for the cell's size, mostly for the ions' polarisation beyond it. The motion and its forces are only those within the cell. By the forces that set off that motion, the phonons' mean energy is 49 meV, and so the Huang–Rhys factor is 5.9. That makes the band 0.28 eV wide at half its height in the cold, and 0.33 eV at 300 K. The two states' parabolas cross 1.1 eV up, which is the classical barrier to capture without light. Any error in HSE06's gap passes into these energies. Stiff modes rule the phonons' mean energy, so the Huang–Rhys factor is a lower bound. In our tests in GaN, this method's emission peaks were 0.15 to 0.9 eV too low.", "The level (+1/0) lies inside r²SCAN's own valence band, and would leave the gap if it moved with that edge to HSE06's. Only the nearest neighbours are listed, so longer bonds may be left out. In such a compound of Pd, HSE06's gap may be too wide as well as too narrow, and the levels' depths err with it. The edges' error also passes into the formation energies of charged states, and of those with a shallow or localised carrier."]}, "run_times": {"this_property": ["Our DFT code, r²SCAN single point, 2 runs (13 atoms): 10 s (48 k-points) and 12 s (144 k-points) on 4 vCPUs (AMD EPYC).", "Our DFT code, r²SCAN single point with band energies, 3 runs (13 atoms): from 9 s (48 k-points, bands at 19 k-points) to 13 s (48 k-points, bands at 40 k-points) on 4 vCPUs (AMD EPYC), summing to 33 s.", "Our DFT code, HSE06 single point (13 atoms, 48 k-points): 34 s on 16 vCPUs (AMD EPYC).", "Our DFT code, r²SCAN DFPT Γ-point phonons, permittivity and Born charges with their ground state (13 atoms, 4×4×4 k-mesh, further k-points of its own for the field's response): 40 s on 16 vCPUs (AMD EPYC).", "pydefect, finite-size charge corrections, 14 runs: 2 to 3 s each on 4 vCPUs (Intel Xeon), summing to 29 s.", "Its runs, timed or not, include those on the perfect crystal, and any on an element, but not those behind its hull of competing phases."]}}